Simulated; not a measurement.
{"formula": "SnNb2Te4", "space_group": "P2_1/c", "property": "Mössbauer parameters", "of": {"nucleus": "119Sn"}, "method": {"name": "r²SCAN+rVV10", "program": "dft", "known_error": "In our tests its isomer shifts missed 27 measured ones by 0.12 mm/s on average, and its splittings were typically a quarter off, and too large for tin(II)."}, "notes": ["The parameters are for atoms at rest. Velocities are for the γ ray of 23.87 keV. The splitting has the sign of eQVzz, for the excited level's tabulated quadrupole moment Q of −132 mb (Stone, IAEA, INDC(NDS)-0833, 2021).", "The isomer shift is against CaSnO₃ or SnO₂, from the density at the nucleus by a straight line that is fitted to the measured shifts of 27 sites. How well it ranks similar crystals hasn't been tested.", "Spin–orbit coupling is left out, which can move the gradients at and beside Sn and Te. In our tests it moved some heavy elements' by next to nothing, and Bi's in Bi₂Se₃ by over half."], "caution": "The crystal's structure or ground state is in some doubt; see the notes after the results.", "structure": {"cell": {"a": 6.737, "b": 8.142, "c": 15.115, "beta": 108.74}, "sites": [["Sn", "4e", 0.2503, 0.1257, 0.2511], ["Nb", "4e", 0.1421, 0.0289, 0.7496], ["Nb", "4e", 0.3581, 0.7198, 0.7501], ["Te", "4e", 0.0456, 0.2495, 0.3825], ["Te", "4e", 0.1434, 0.7459, 0.3818], ["Te", "4e", 0.356, 0.5036, 0.1175], ["Te", "4e", 0.4528, 0.0041, 0.1186]], "relaxed_in": "r²SCAN+rVV10", "starting_structure": "a guess, made by putting other elements into another crystal's structure, and relaxing or resizing it with learned potentials"}, "values": {"sites": {"Sn": {"isomer_shift_mm_per_s": 2.02, "quadrupole_splitting_mm_per_s": 3.03, "Vzz_1e21_V_per_m2": -33.7, "asymmetry": 0.72, "Vzz_axis": "at 38° to its shortest bond (to Nb)"}}}, "ground_state": {"method": "r²SCAN+rVV10", "program": "dft", "energy_above_hull_meV_per_atom": 0, "magnetic_order": "none"}, "notes_on_the_results": {"notes": ["By Löwdin's projections, Sn's valence shell holds 1.39 s and 2.58 p electrons, of which the p orbital along the axis of Vzz holds 1.11 electrons, and the two across it 0.73 each on average. These counts move charge from anions to cations, so they compare only between sites with like neighbours, and to about 0.03 electron. In our tests such counts followed large changes of a gradient, but not always those of about 10%. In a few test crystals an s electron was worth about +3.6 mm/s of shift, and a p electron −0.4.", "The remaining notes are on the crystal's structure and ground state.", "The ground state's bands, in r²SCAN+rVV10, touch or overlap only slightly, and that functional can close a real gap."]}, "run_times": {"this_property": ["r²SCAN+rVV10 single point with electric field gradients, 2 runs (28 atoms): 41 s (72 k-points) and 66 s (140 k-points) on 16 vCPUs (AMD EPYC).", "r²SCAN+rVV10 single point (28 atoms, 120 k-points): 84 s on 16 vCPUs (AMD EPYC).", "Together these used 51 vCPU-minutes."]}}